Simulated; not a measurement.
{"formula": "RbSrHoBr6", "space_group": "P-31c", "property": "refractive index and optical absorption", "method": {"name": "r²SCAN+rVV10 by independent particles, moved to HSE06's gap, without excitons, local fields, phonons or spin–orbit coupling", "program": "our DFT code", "known_error": "We have no test with 4f electrons held in the core, and in our tests on 54 other crystals with direct gaps over 1.2 eV, it missed the refractive index measured below the gap by 3% on average."}, "notes": ["The 4f electrons of Ho are held in the core, so every transition from or to them is missing, and the real crystal can absorb light below these onsets.", "The onsets rest on HSE06's gap, which is too narrow in such halides, and leave out excitons, which lower a real edge and so take back part of that error. In our tests on five, that gap lay from 1.5 eV under the measured edge of absorption to 0.3 above it.", "The remaining notes are on the crystal's structure and ground state.", "Ho is calculated as trivalent, with its 4f electrons held in the core, so their moment and levels are left out. Its PAW file is pslibrary's, regenerated with an added f projector that was set by agreement with VASP.", "The gap in r²SCAN+rVV10 is usually too narrow, but the 4f levels that are left out, above all Pr's and Tb's, can really lie inside a wide gap, and make the real one narrower still."], "values": {"refractive_index_at_long_wavelengths": 1.71, "electronic_permittivity": 2.91, "refractive_index_at_589_nm": 1.74, "refractive_index_at_589_nm_by_polarisation": {"across c": 1.74, "along c": 1.73}, "birefringence_at_long_wavelengths": 0.011, "birefringence_at_589_nm": 0.012, "abbe_number": 33, "onset_of_direct_absorption_at_1_per_μm_eV": 5.97, "onset_above_band_gap_eV": 0.05, "onset_of_direct_absorption_at_10_per_μm_eV": 6.04, "direct_absorption_at_589_nm_per_μm": 0, "efficiency_of_an_ideal_solar_cell_0.5_μm_thick_by_direct_absorption_percent": 0.0}, "structure": {"cell": {"a": 7.623, "c": 13.787}, "sites": [["Rb", "2b", 0, 0, 0], ["Sr", "2c", "1/3", "2/3", 0.25], ["Ho", "2d", "2/3", "1/3", 0.25], ["Br", "12i", 0.0252, 0.3851, 0.6318]], "relaxed_in": "r²SCAN+rVV10", "starting_structure": "a calculated one from the Alexandria database"}, "ground_state": {"method": "r²SCAN+rVV10", "program": "our DFT code", "energy_above_hull_meV_per_atom": 33, "magnetic_order_without_4f_moments": "none"}, "notes_on_the_results": {"notes": ["Every transition is moved up by 0.75 eV, which makes the least direct gap 5.96 eV, as in HSE06. The band gap in HSE06 is 5.92 eV, and without phonons nothing is absorbed between the two.", "The transition across r²SCAN+rVV10's least direct gap, at M, is forbidden or nearly so: its Kane energy 2|p|²/m is under 0.01 eV. The first transition at that point whose mean Kane energy is 1 eV or more lies 0.33 eV higher. But absorption is strong just above that gap, so the transition across the least direct gap doesn't describe the edge.", "The polarisations' onsets lie close together: their spread, from where one reaches 1 per μm to where all do, is 0.02 eV.", "Up to 13 eV, the mean ε₂, smoothed by 0.1 eV, has peaks of 4.9 at 6.5 eV and 4.6 at 9.2 eV."]}, "run_times": {"this_property": ["Our DFT code, HSE06 single point with band energies (18 atoms, 12 k-points, bands at 4 k-points): 4.7 min on 16 vCPUs (Intel Xeon).", "Our DFT code, r²SCAN+rVV10 single point with independent-particle optics (18 atoms, 32 k-points, 208 bands, k·p interpolation between the k-points): 3.8 min on 4 vCPUs (Intel Xeon).", "Our DFT code, r²SCAN+rVV10 single point with independent-particle optics (18 atoms, 32 k-points, 1 k-point for the optics, 82 empty bands): 95 s on 4 vCPUs (Intel Xeon).", "Together these used 96 vCPU-minutes."]}}